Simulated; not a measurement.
{"formula": "C12H8CdCl2N2", "space_group": "C2/c", "property": "electric field gradients and quadrupole couplings", "method": {"name": "r²SCAN+rVV10", "program": "dft", "known_error": "In our tests on 74 crystals, 83 quadrupole couplings of various elements lay typically 10% from the measured ones, and within 25% four times in five, though small ones can be far off."}, "notes": ["The gradients are for atoms at rest. Vzz is the tensor's principal value of largest size. A coupling is the size of eQVzz/h, for the isotope's tabulated quadrupole moment Q (Stone, IAEA, INDC(NDS)-0833, 2021). A site's number counts its element's sites in the structure's order.", "Our tests had no ²H, and no ¹⁴N in a molecule. Where water or a CH₃, NH₃ or NH₄ group turns, a measured coupling is an average, and can be far smaller.", "The remaining notes are on the crystal's structure and ground state.", "The gap in r²SCAN+rVV10 is typically 20 to 30% too narrow, by our tests."], "caution": "Some of these results are doubtful; see the notes after them.", "structure": {"cell": {"a": 16.267, "b": 10.485, "c": 7.168, "beta": 107.71}, "sites": [["N", "8f", 0.0763, 0.2447, 0.3992], ["H", "8f", 0.0705, 0.1919, 0.8765], ["H", "8f", 0.1746, 0.339, 0.5973], ["H", "8f", 0.1955, 0.0701, 0.0929], ["H", "8f", 0.2581, 0.1393, 0.7282], ["Cd", "4e", 0, 0.4276, 0.25], ["C", "8f", 0.0391, 0.1025, 0.8197], ["C", "8f", 0.0409, 0.132, 0.326], ["C", "8f", 0.081, 0.0142, 0.3953], ["C", "8f", 0.1507, 0.2456, 0.541], ["C", "8f", 0.1619, 0.0184, 0.5399], ["C", "8f", 0.1966, 0.1341, 0.6142], ["Cl", "8f", 0.1002, 0.4242, 0.0046]], "relaxed_in": "r²SCAN+rVV10", "starting_structure": "a measured one from the Crystallography Open Database"}, "values": {"sites": {"N": {"Vzz_1e21_V_per_m2": -7.48, "asymmetry": 0.13, "isotope": "14N", "quadrupole_coupling_size_MHz": 3.7, "highest_NQR_line_MHz": 2.9}, "H1": {"Vzz_1e21_V_per_m2": 2.72, "asymmetry": 0.07, "isotope": "2H", "quadrupole_coupling_size_MHz": 0.188, "highest_NQR_line_MHz": 0.144}, "H2": {"Vzz_1e21_V_per_m2": 2.74, "asymmetry": 0.07, "isotope": "2H", "quadrupole_coupling_size_MHz": 0.19, "highest_NQR_line_MHz": 0.146}, "H3": {"Vzz_1e21_V_per_m2": 2.84, "asymmetry": 0.05, "isotope": "2H", "quadrupole_coupling_size_MHz": 0.196, "highest_NQR_line_MHz": 0.15}, "H4": {"Vzz_1e21_V_per_m2": 2.76, "asymmetry": 0.06, "isotope": "2H", "quadrupole_coupling_size_MHz": 0.191, "highest_NQR_line_MHz": 0.146}, "Cd": {"Vzz_1e21_V_per_m2": 8.45, "asymmetry": 0.2}, "C1": {"Vzz_1e21_V_per_m2": 3.07, "asymmetry": 0.4}, "C2": {"Vzz_1e21_V_per_m2": 2.19, "asymmetry": 0.89}, "C3": {"Vzz_1e21_V_per_m2": 2.88, "asymmetry": 0.13}, "C4": {"Vzz_1e21_V_per_m2": 3.34, "asymmetry": 0.67}, "C5": {"Vzz_1e21_V_per_m2": 3.65, "asymmetry": 0.21}, "C6": {"Vzz_1e21_V_per_m2": 3.16, "asymmetry": 0.13}, "Cl": {"Vzz_1e21_V_per_m2": -6.6, "asymmetry": 0.74, "Vzz_axis": "at 90° to its shortest bond (to Cd)", "isotope": "35Cl", "quadrupole_coupling_size_MHz": 13.0, "highest_NQR_line_MHz": 7.08}}}, "ground_state": {"method": "r²SCAN+rVV10", "program": "dft", "energy_above_hull_meV_per_atom": 185, "magnetic_order": "none"}, "notes_on_the_results": {"notes": ["By Löwdin's projections, Cl's p orbital along the axis of Vzz holds 1.96 electrons, and the two across it 1.88 each on average. These counts move charge from anions to cations, so they compare only between sites with like neighbours, and to about 0.03 electron. In our tests an imbalance of under 0.2 electron followed the gradient poorly.", "Where the asymmetry is near 1, Vzz's sign and axis say little."]}, "run_times": {"this_property": ["r²SCAN+rVV10 single point with electric field gradients (50 atoms, 72 k-points): 18 s on 16 vCPUs (AMD EPYC).", "r²SCAN+rVV10 single point (50 atoms, 72 k-points): 29 s on 16 vCPUs (AMD EPYC).", "Together these used 13 vCPU-minutes."]}}